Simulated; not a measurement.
{"formula": "AlP", "space_group": "P6_3mc", "property": "refractive index and optical absorption", "method": {"name": "r²SCAN by independent particles, moved to HSE06's gap, without excitons, local fields, phonons or spin–orbit coupling", "program": "dft", "known_error": "In our tests on 54 crystals with direct gaps over 1.2 eV, it missed the refractive index measured below the gap by 3% on average, while Abbe numbers were about a quarter too high, and absorption near the edge was often only half the measured."}, "notes": ["The onsets share the error of HSE06's gap. In our tests on 150 semiconductors to which it gave 1 to 4 eV, HSE06 missed the measured gap by 0.3 eV on average, and was up to about 1 eV too narrow in ionic ones.", "The remaining notes are on the crystal's structure and ground state.", "The gap in r²SCAN is typically 20 to 30% too narrow, by our tests."], "structure": {"cell": {"a": 3.868, "c": 6.35}, "sites": [["Al", "2b", "1/3", "2/3", 0], ["P", "2b", "1/3", "2/3", 0.3748]], "relaxed_in": "r²SCAN", "starting_structure": "a calculated one from the Alexandria database"}, "values": {"refractive_index_at_long_wavelengths": 2.71, "electronic_permittivity": 7.34, "refractive_index_at_589_nm": 2.9, "refractive_index_at_589_nm_by_polarisation": {"across c": 2.87, "along c": 2.94}, "birefringence_at_long_wavelengths": 0.047, "birefringence_at_589_nm": 0.063, "abbe_number": 13, "onset_of_direct_absorption_at_1_per_μm_eV": 3.92, "onset_above_band_gap_eV": 1.25, "onset_of_direct_absorption_at_10_per_μm_eV": 4.1, "direct_absorption_at_589_nm_per_μm": 0, "efficiency_of_an_ideal_solar_cell_0.5_μm_thick_by_direct_absorption_percent": 0.2}, "measured": ["Measured on AlP (zinc-blende, F-43m): electronic permittivity 7.5.", "Measured on AlP (F-43m): electronic permittivity 7.54.", "Measured on AlP (zincblende, F-43m): refractive index 3 (at 500 nm).", "Measured on AlP (zincblende, F-43m): refractive index 3 (298 K).", "Measured on AlP (F-43m): refractive index 3.03 (near the band-gap wavelength).", "Measured on AlP (zinc-blende, F-43m): refractive index 2.99 (at 500 nm).", "Measured on AlP (zincblende, F-43m): refractive index 3 (300 K)."], "ground_state": {"method": "r²SCAN", "program": "dft", "energy_above_hull_meV_per_atom": 5, "magnetic_order": "none"}, "notes_on_the_results": {"notes": ["Every transition is moved up by 0.31 eV, which makes the least direct gap 3.22 eV, as in HSE06. The band gap in HSE06 is 2.67 eV, and without phonons nothing is absorbed between the two.", "The transition across r²SCAN's least direct gap, at Γ, is forbidden or nearly so: its Kane energy 2|p|²/m is under 0.01 eV. The first transition at that point whose mean Kane energy is 1 eV or more lies 0.98 eV higher.", "Direct absorption that is under 1 per μm, but can still matter in a thick piece, begins at the least direct gap of 3.22 eV.", "Some polarisation reaches 1 per μm at 3.88 eV, and at 4.01 eV all of them do, a spread of 0.13 eV. By axis, it is first reached at 3.88 eV across c and 4.01 eV along c.", "Up to 10 eV, the mean ε₂, smoothed, has a peak of 28 at 5.1 eV.", "Sunlight (AM1.5G) offers 4.3 mA/cm² above the band gap of 2.67 eV, of which a film 500 nm thick on a mirror, with no reflection at its front, absorbs 0.1 by direct transitions. With only the radiative loss of a perfect absorber with that gap, a film's efficiency would be 0.2%. With so indirect a gap a real film also absorbs with a phonon's help, as silicon does, and could be far more efficient.", "The remaining notes are on the crystal's structure and ground state.", "The crystal lies 5 meV per atom above another structure of this formula, a measured one (COD 9008831) in space group F-43m."]}, "run_times": {"this_property": ["HSE06 single point with band energies (4 atoms, 144 k-points, bands at 1 k-point): 5 s on 16 vCPUs (AMD EPYC).", "r²SCAN single point with independent-particle optics, 2 runs (4 atoms, 245 k-points): 3 s (1 k-point for the optics, 9 empty bands) and 12 s (17 empty bands) on 4 vCPUs (AMD EPYC).", "Together these used 2.3 vCPU-minutes."]}}